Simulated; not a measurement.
{"formula": "RbY2CuS4", "space_group": "Cmcm", "property": "relaxed structure and formation energy", "method": {"name": "r²SCAN", "program": "dft", "known_error": "On compounds other than oxides and halides in our tests, it missed measured formation enthalpies by 0.06 eV per atom and volumes by 1.6% on average. Its competing phases and elements may have used one too. Put on one zero, their energies agreed within 0.13 meV per atom in nine of ten, but about one magnetic run in fifty ended in another state."}, "notes": ["A learned potential took the relaxation's first steps, and DFT finished it. No distortion of lower symmetry was looked for, except any that an order of spins or orbitals brings, so the crystal may be unstable against one.", "The hull is built from a list of measured and predicted phases of these elements, in the same method. Most of those were relaxed by a learned potential and then loosely by DFT, which in a few left the potential's cell as it was.", "In our tests the cohesive energies of 22 transition metals missed by 0.4 eV per atom on average, and a compound carries its elements' errors in proportion.", "A label such as S1 counts that element's sites, in the structure's order.", "The formation energy is relative to bcc Rb, hcp Y (ferromagnetic in r²SCAN, unlike the real metal; the moments lower that metal by about 40 meV per Y atom), fcc Cu and orthorhombic S₈.", "Our list of phases has no other structure of this formula, so none was compared.", "r²SCAN puts Cu's and Ag's filled d levels too high, so such a compound's gap is typically 0.6 to 1.1 eV too narrow, and can close."], "structure": {"cell": {"a": 3.975, "b": 13.706, "c": 13.747}, "sites": [["Rb", "4c", 0, 0.107, 0.25], ["Y", "8f", 0, 0.3656, 0.0618], ["Cu", "4c", 0, 0.8343, 0.25], ["S", "4a", 0, 0, 0], ["S", "4c", 0, 0.424, 0.25], ["S", "8f", 0, 0.2601, 0.6092]], "relaxed_in": "r²SCAN", "before_relaxation": {"source": "a calculated one from the Materials Cloud three-dimensional crystals database, as copied in the data set Massive Atomic Diversity", "space_group": "Cmcm", "cell": {"a": 3.92, "b": 13.557, "c": 13.558}, "sites": [["Rb", "4c", 0, 0.1073, 0.25], ["Y", "8f", 0, 0.3657, 0.0618], ["Cu", "4c", 0, 0.8351, 0.25], ["S", "4a", 0, 0, 0], ["S", "4c", 0, 0.426, 0.25], ["S", "8f", 0, 0.2608, 0.6099]]}}, "values": {"formation_energy_eV_per_atom": -1.92, "energy_above_hull_meV_per_atom": 0, "cohesive_energy_eV_per_atom": 5.01, "band_gap_eV": 1.22, "gap_is_direct": false, "least_direct_gap_eV": 1.32, "density_g_per_cm3": 4.04, "volume_Å3_per_atom": 23.4, "magnetic_order": "none", "dimensions_of_bonding": 3, "is_polar": false, "nearest_neighbours_Å": {"Cu–S": 2.33, "Y–S": 2.71, "Rb–S": 3.2}, "neighbours": {"Rb": "8 S (2 at 3.20, 4 at 3.32 and 2 at 3.74 Å) and 3 Cu (2 at 3.70 and 1 at 3.74 Å) [1 more S at 4.34 Å]", "Y": "6 S (3 at 2.71, 1 at 2.76 and 2 at 2.84 Å) and 2 Cu at 3.29 Å [YS₆ octahedron, angles 83 to 95°]", "Cu": "4 S (2 at 2.33 and 2 at 2.34 Å) and 4 Y at 3.29 Å [CuS₄ tetrahedron, angles 107 to 117°]", "S1": "4 Y at 2.84 Å and 2 Rb at 3.74 Å", "S2": "2 Cu at 2.34 Å (117° apart), 2 Y at 2.71 Å and 2 Rb at 3.20 Å", "S3": "1 Cu at 2.33 Å, 3 Y (2 at 2.71 and 1 at 2.76 Å) and 2 Rb at 3.32 Å"}, "shortest_distances_of_other_pairs_Å": {"Rb–Rb": 3.97, "Y–Y": 3.97, "Cu–Cu": 3.97}, "lowest_mixture_of_other_formulas": [{"formula": "Rb2Y4Cu4S9", "space_group": "C2/m", "share_of_atoms": 0.594, "formation_energy_eV_per_atom": -1.651, "structure_is_by_analogy": true}, {"formula": "RbYS2", "space_group": "R-3m", "share_of_atoms": 0.25, "formation_energy_eV_per_atom": -2.16, "structure_is_from": "the Materials Project"}, {"formula": "Y2S3", "space_group": "Ia-3", "share_of_atoms": 0.156, "formation_energy_eV_per_atom": -2.408, "structure_is_by_analogy": true}], "energy_above_that_mixture_meV_per_atom": -24}, "notes_on_the_results": {"notes": ["Through its 6 S, Y shares edges with 5 Y and 2 Cu, and corners with 3 Y (Y–S–Y 146 to 180°) and 1 Cu. Through its 4 S, Cu shares edges with 4 Y, and corners with 2 Y and 2 Cu (Cu–S–Cu 117°). That count leaves out Rb.", "The Y₂S₃ in the mixture lies 9 meV per atom below a measured form, which is in space group P2_1/m (COD 4030479).", "The relaxed crystal is itself among the listed phases, one built by analogy with a form of RbGd₂CuS₄.", "No moments survive from a start with parallel spins.", "The band gap is indirect, from Γ to the zone-boundary point k = (0, 1, 0). The least direct gap lies at the zone-boundary point k = (0, 1, 0). Here k is in the reciprocal axes of the conventional cell."]}, "run_times": {"relaxation_and_ground_state": ["r²SCAN single point, 2 runs (16 atoms): 18 s (24 k-points, spin-polarised) and 19 s (96 k-points) on 4 vCPUs (AMD EPYC).", "r²SCAN relaxation (16 atoms, 24 k-points, 4 steps): 19 s on 4 vCPUs (AMD EPYC).", "r²SCAN single point with band energies (16 atoms, 24 k-points, bands at 82 k-points): 11 s on 16 vCPUs (AMD EPYC).", "r²SCAN single point with band energies, 2 runs (16 atoms, 24 k-points): 13 s (bands at 10 k-points) and 15 s (bands at 21 k-points) on 4 vCPUs (AMD EPYC).", "Together these used 8.5 vCPU-minutes."]}}